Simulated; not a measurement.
{"formula": "MnNiPtIn", "space_group": "F-43m", "property": "orbital make-up of the electronic states", "method": {"name": "r²SCAN, with Löwdin's projections of the states", "program": "our DFT code", "known_error": "In our tests on 61 crystals, our DFT code and VASP agreed within 0.05 eV on a centre and 1 point on a share nine times in ten, but another choice of orbitals often changes a share by 10 to 60% of itself, and typically moves a centre by 0.1 eV, or by 0.3 for an early metal's d and 0.7 for a metal's p."}, "notes": ["Our DFT code projects the states on free atoms' orbitals, made orthogonal by Löwdin's method, and our own script averages over energy, so counts and shares are approximate.", "A shell's centre is the mean energy of the middle 80% of its filled states, over all its element's atoms, and its marks are the means around their 10% and 90% points. Its count includes its share of the bonds, so a formally empty shell has one too.", "Energies are from the Fermi level, and states are counted down to −12 eV, or −17 for In 5s and In 5p. A shell may have gaps between its marks, so its centre is a mean and needn't be a level. Weight in a distant band can pull a mark far out, and the centre too.", "Densities of states are of both spins, and are converged to about 5%, except beside narrow peaks and in dips. Those at the Fermi level are averaged over about 0.1 eV, so beside a steep edge they take in its tail.", "The rest of the states lies in shells that aren't named, such as most elements' outer s, or in no orbital, as between the atoms. Most metals' empty p shells aren't projected on, so their neighbours' counts and shares take in part of that weight.", "These states are calculated without spin–orbit coupling, which would split In 5p and Pt 5d.", "The remaining notes are on the crystal's structure and ground state.", "r²SCAN can give a metal moments that are too large, or that the real one lacks, and can choose the wrong order."], "values": {"filled_shells": {"Mn 3d": {"electrons_per_atom": 5.5, "centre_eV": -3.19, "lower_mark_eV": -4.9, "upper_mark_eV": -1.5}, "Ni 3d": {"electrons_per_atom": 8.9, "centre_eV": -1.81, "lower_mark_eV": -3.2, "upper_mark_eV": -0.9}, "Pt 5d": {"electrons_per_atom": 9.1, "centre_eV": -3.84, "lower_mark_eV": -5.4, "upper_mark_eV": -1.9}, "In 5s": {"electrons_per_atom": 1.2, "centre_eV": -6.95, "lower_mark_eV": -9.1, "upper_mark_eV": -2.4}, "In 5p": {"electrons_per_atom": 2.6, "centre_eV": -3.98, "lower_mark_eV": -6.9, "upper_mark_eV": -1.0}}, "states_at_the_fermi_level_per_eV_per_atom": 0.62, "mean_states_per_eV_per_atom_in_ranges_from_the_fermi_level": {"−1.5 to 0 eV": 0.75, "−0.3 to 0 eV": 0.69, "0 to 0.3 eV": 0.51, "0 to 1.5 eV": 0.42}, "shares_at_the_fermi_level_percent": {"Ni 3d": 45, "In 5p": 15, "Pt 5d": 15, "Mn 3d": 10, "In 5s": 3, "the rest": 11}, "states_at_the_fermi_level_per_eV_per_atom_of_its_element": {"Mn 3d": 0.26, "Ni 3d": 1.12, "Pt 5d": 0.37, "In 5s": 0.066, "In 5p": 0.38}}, "structure": {"cell": {"a": 6.239}, "sites": [["Mn", "4a", 0, 0, 0], ["Ni", "4c", 0.25, 0.25, 0.25], ["Pt", "4d", 0.75, 0.75, 0.75], ["In", "4b", 0.5, 0.5, 0.5]], "relaxed_in": "r²SCAN", "starting_structure": "a calculated one from the Open Quantum Materials Database"}, "ground_state": {"method": "r²SCAN", "program": "our DFT code", "energy_above_hull_meV_per_atom": 105, "magnetic_order": "ferromagnetic"}, "notes_on_the_results": {"notes": ["Within 1.5 eV of the Fermi level the density of states, per eV and atom and averaged over about 0.1 eV, is highest (3.05) at the lower end of that range. Within 1.5 eV of the Fermi level it is lowest (0.28) at −0.45 eV."]}, "run_times": {"this_property": ["Our DFT code, r²SCAN single point with density of states (4 atoms, 10×10×10 k-mesh, 18×18×18 k-mesh for the density of states, spin-polarised): 79 s on 4 vCPUs (Intel Xeon)."]}}